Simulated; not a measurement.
{"property": "migration barrier of a dopant or an impurity", "host": "GaAs", "host_structure": "zinc-blende", "guest": "He", "defect": "interstitial He", "charge": 0, "unpaired_electrons": 0, "choice_of_charge": "Only this charge was tried. It needn't be the stable one at a given Fermi level.", "definition": "The highest point of the lowest path that was found on which the guest can travel without end in at least one direction, counted from the defect's lowest form (a form is a relaxed local minimum), at a fixed charge and spin. As for diffusion in equilibrium, the path needn't pass through that form, though a guest that starts there has to get out of it first. The guest may take a host atom's site while that atom stays beside it (within 3.3 Å for the lowest form, unless the path has a lower one, and about 4.7 Å on the way, or 0.3 Å more in the larger cell). It leaves out the energy to form the defect, and any trapping at others.", "method": "Plane-wave PAW DFT in our DFT code, on the host's r²SCAN lattice, with the supercell fixed and all atoms free. Forms were relaxed from many starts and joined by climbing-image elastic bands, in r²SCAN at 420 eV, in 64 sites with 2×2×2 k-points. The search then went on from its low forms and hops in 216 sites with one mean-value k-point. In all it took 42 relaxations and 10 bands in r²SCAN. r²SCAN's barrier is from single points on the deciding structures, at 520 eV with 2×2×2 k-points. HSE06's adds to each of those the change from r²SCAN to HSE06 in the 64-site cell, where both relaxed the forms and the bands. HSE06 had no search of its own. The barrier has no spin polarisation. Single points at 420 eV, with the searches' k-points, then tested the lowest form and the highest saddle against r²SCAN's triplet and, if that lay under 2.5 eV above, against a start with opposite spins. Warnings about magnetism can come from those. There is no zero-point, thermal, spin–orbit or added dispersion term.", "known_errors": "Against measured barriers of interstitials, r²SCAN missed 13 in covalent semiconductors, mostly silicon, by 0.11 eV on average (at worst 0.75 too low); 5 of H, Li and He in TiO₂, SnO₂ and In₂O₃ by 0.42 eV on average (at worst 1.15 too low); and 10 loosely measured ones, most in nitrides, by 0.43 eV on average (at worst 1.15 too low). HSE06 did about as well. None was of a halogen or in HfO₂, ZrO₂ or Al₂O₃, and a measured barrier can include trapping or be along a harder direction. The search can miss a lower form or path. A second one, with other random starts and twice the effort, moved 3 of 97 barriers by over 0.1 eV. VASP, on the same structures, came within 0.02 eV of 18 r²SCAN barriers of closed-shell defects in hosts with a gap, on average, and 0.11 at worst.", "migration_barrier_eV": {"r2SCAN": 0.69, "HSE06": 0.66}, "r2SCAN_barrier_is_for_travel": "in all three dimensions", "directions": {"about": "These are r²SCAN's as relaxed, and those by extent count from form A. Directions and planes are in the conventional cell, and stand for their equivalents, which together may span more dimensions than one path does. All but the lowest had a lighter search, and so are upper bounds.", "r2SCAN_barriers_by_extent_of_travel_eV": {"in all three dimensions": 0.69}}, "path": {"about": "Structures and energies here are r²SCAN's as relaxed, before the final single points, and energies count from form A. A letter stands for all of a form's copies by symmetry, and a hop may be taken either way. Up to five of the lowest forms are listed, with those on the path. Other atoms than those named may lie well off their sites.", "forms": {"A": {"r2SCAN_energy_eV": 0.0, "is": "He between the sites. Nearest to the guest are 4 Ga at 2.50 to 2.51 Å and 6 As at 2.84 to 2.85 Å."}, "B": {"r2SCAN_energy_eV": 0.17, "is": "He between the sites. Nearest to the guest are 4 As at 2.50 to 2.51 Å and 6 Ga at 2.84 to 2.85 Å."}}, "hops": [{"hop": 1, "between": ["A", "B"], "largest_moves": "He by 2.5 Å", "r2SCAN_energies_along_it_eV": [0.0, 0.31, 0.69, 0.55, 0.29, 0.17], "is_the_highest": true}], "a_sequence_of_hops_that_repeats": [1, 1], "at_the_highest_saddle": "Nearest to the guest are 3 As at 2.42 to 2.43 Å and 3 Ga at 2.43 Å."}, "r2SCAN_as_relaxed_by_sites_in_the_supercell_eV": {"64": 0.69, "216": 0.69, "64, for the larger cell's form and saddle": 0.69}, "structures": {"about": "The cells are the host's r²SCAN ones. The atoms are those within 4.5 Å of the guest, in Å from it, as r²SCAN relaxed them. The saddle needn't lie beside the lowest form.", "space_group": "F-43m (216)", "conventional_cell_ang": [[5.667, 0.0, 0.0], [0.0, 5.667, 0.0], [0.0, 0.0, 5.667]], "supercell_ang": [[0.0, 0.0, 17.001], [17.001, 0.0, 0.0], [0.0, 17.001, 0.0]], "lowest_form": ["He 0.00 0.00 0.00", "Ga -1.44 1.44 1.45", "Ga 1.45 1.44 -1.45", "Ga -1.44 -1.45 -1.44", "Ga 1.45 -1.45 1.45", "As 0.00 2.84 0.00", "As -2.84 0.00 0.00", "As 0.00 0.00 -2.84", "As 2.84 0.00 0.00", "As 0.00 0.00 2.84", "As 0.00 -2.85 0.00"], "highest_saddle": ["He 0.00 0.00 0.00", "As 2.14 -0.81 -0.80", "As -0.81 2.14 -0.80", "As -0.81 -0.81 2.14", "Ga 0.70 0.70 -2.22", "Ga -2.22 0.70 0.71", "Ga 0.70 -2.22 0.71", "As 2.05 2.05 2.05", "Ga 3.49 0.64 0.64", "Ga 0.64 3.49 0.64", "Ga 0.64 0.64 3.50", "Ga -2.16 -2.16 -2.15", "As -0.74 -0.74 -3.58", "As -0.74 -3.59 -0.74", "As -3.59 -0.74 -0.74"]}, "warnings_in_any_run_including_those_set_aside": {"cutoff_below_recommended": "The cutoff of 420 eV is below the recommended 700 eV.", "neb_end_point": "The first end point is at least 0.166 eV higher than another geometry on the same side of the energy maximum, so the barrier from this end point is underestimated.", "lost_moment": "An atom or the cell lost its initial magnetic moment."}, "run_times": ["a first look at one charge, with several r²SCAN relaxations side by side, in our DFT code (65 atoms): 679 s on 16 vCPUs (AMD EPYC).", "a stretch of the search, which is many r²SCAN relaxations and elastic bands, in our DFT code, 2 runs (65 atoms): 427 to 3,585 s each on 16 vCPUs (AMD EPYC).", "r²SCAN single point, in our DFT code, 2 runs (65 atoms): 72 to 73 s each on 16 vCPUs (AMD EPYC).", "a stretch of the search, which is many r²SCAN relaxations and elastic bands, in our DFT code (217 atoms): 1,682 s on 32 vCPUs (AMD EPYC).", "r²SCAN single point, at the higher cutoff and on the finer mesh, in our DFT code, 3 runs (217 atoms): 662 to 704 s each on 16 vCPUs (AMD EPYC).", "relaxations in r²SCAN and then in HSE06, in our DFT code, 2 runs (65 atoms): 786 to 938 s each on 16 vCPUs (AMD EPYC).", "elastic bands in r²SCAN and then in HSE06, with their ends' relaxations, in our DFT code (65 atoms): 1,960 s on 16 vCPUs (AMD EPYC).", "HSE06 single point, in our DFT code (65 atoms): 952 s on 16 vCPUs (AMD EPYC).", "r²SCAN single points that test a closed shell against spin-polarised states, in our DFT code (217 atoms): 811 s on 32 vCPUs (AMD EPYC).", "r²SCAN and HSE06 single points that test a closed shell against spin-polarised states, in our DFT code, 2 runs (65 atoms): 4,360 to 4,512 s each on 16 vCPUs (AMD EPYC)."]}